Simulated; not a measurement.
{"title": "H₂S(g) → SH* + H*, at two neighbouring rebonded atoms at a step's foot (bare Si and bare Si) on otherwise H-covered Si(001)-2×1 with rebonded SB steps", "sort": "dissociative adsorption", "process": "epitaxy on Si from the vapour, or its doping, pretreatment or contamination", "equation": "H₂S(g) → SH* + H*", "surface": "H-covered Si(001)-2×1 with rebonded SB steps: a strip of the top layer, three dimers long, that repeats every eight surface spacings. The steps cross its dimer rows, and the lower terrace's first atoms are bonded to their edges. Each dangling bond bears H, except at the reacting site. The site is two neighbouring rebonded atoms at a step's foot (Si and Si), which are bare. What it costs to uncover a site isn't counted. In the equation, * marks a group on the surface.", "molecules": ["hydrogen sulfide"], "series": [{"series": "dissociative adsorption, as the face changes (reaction: H₂S(g) → SH* + H*; crystal: Si; cover of the other sites: H)", "what_changes": "the face", "here": "(001)-2×1 with rebonded SB steps, at two neighbouring rebonded atoms at a step's foot (bare Si and bare Si)"}, {"series": "dissociative adsorption, as the reaction changes (crystal: Si; face: (001)-2×1 with rebonded SB steps; cover of the other sites: H; at two neighbouring rebonded atoms at a step's foot (bare Si and bare Si))", "what_changes": "the reaction", "here": "H₂S(g) → SH* + H*"}], "method": {"slab": "The slab has 7 atomic layers, and was built at the bulk's r²SCAN+rVV10 lattice constants. Its lowest two layers are held, as is the underside's ending of H. The top's reconstruction and cover were chosen, and weren't tested against others. For this record DFT relaxed all but the 128 held atoms of the slab's 294 (Si₂₀₄H₉₀), in a periodic cell of 15.37 by 30.75 Å at 90° (4.73 nm²) that is 25 Å high.", "dft": "Plane-wave PAW DFT in our DFT code, with a cutoff of 510 eV (around which the plane waves fade out), the single k-point (0.25, 0.25), Gaussian smearing of 0.02 eV and a dipole correction. Each gas is one molecule in a box, at the same cutoff. Structures were converged on r²SCAN+rVV10's own forces, to 0.03 eV/Å unless a doubt says otherwise, by our optimiser, in which a learned potential only chooses the next point. Each energy is then a single point with a search for lower electronic states, magnetic ones included. The values in HSE06-D3(BJ), rev-vdW-DF2 and RPBE are such single points on r²SCAN+rVV10's structures, and not those methods' own minima or saddles. RPBE has no dispersion term, so can put a state that dispersion binds, as it does a large adsorbed molecule, far too high.", "search": "Paths were searched with the potential PET-MAD (PET-MAD-S 1.6, learned from r²SCAN without spin), with D3(BJ) added. From 2 choices of reacting atoms it relaxed 99 poses with the bonds half made, tried to climb from 7 of them to saddles, and drove the bonds from 10 other starts, and found 13 paths, repeats included. 3 of the lowest paths were then tried in DFT. The record gives one that runs downhill from the gas if there is one, and otherwise the lowest, preferring those without side reactions. Each saddle has a negative curvature in DFT, and was followed down on both sides. A lower path, or another reaction altogether, may exist. Any barrier between the gas and the path's start wasn't searched for in DFT.", "zero_point_terms": "They are harmonic, from the vibrations of 10 atoms at and around the reacting bonds, with all the others held. Each is for r²SCAN+rVV10's own states, and needn't suit a method whose value is between others."}, "known_errors": ["This sort of step missed our check against measurements. Against 3 measured activation energies of hydrides' and HCl's sticking on Si(001) and Ge(001), with zero-point terms added and the lowest of our mechanisms for each, r²SCAN+rVV10 was off by 0.33 eV on average (98% of their mean size), and too low in each. On the same structures the error was 0.26 eV (77%) in HSE06-D3(BJ), 0.21 eV (62%) in rev-vdW-DF2, 0.19 eV (57%) in RPBE. An apparent activation energy of sticking is only a rough measure of the saddle's energy from the gas.", "In 94 random steps of this kind, a second search with two to four times the tries found a path more than 0.1 eV lower, or one with no barrier, in 6, where barriers averaged 1.0 eV. Six slower ones hadn't ended, and neither search can find a mechanism that wasn't among its routes.", "On our structures, mostly of non-metals, VASP's single points repeated 133 of r²SCAN+rVV10's barriers to 0.008 eV on average (1% of their mean size), and 159 reaction energies to 0.012 eV (1%). A finer k-mesh moved such values by under 0.01 eV on average (under 1%), and by 0.17 eV at most.", "Energies are electronic ones, extrapolated to no smearing, with no zero-point, thermal or entropy terms and no spin–orbit coupling. They hold for this slab and coverage, and the slab's size wasn't varied for this case."], "doubts": ["Some of these results are doubtful; see the notes after them."], "reacting_bonds": {"site_and_mechanism": "SH goes to a surface Si atom and H to the other", "bonds_to_form": ["S295–Si23", "H296–Si24"], "bonds_to_break": ["S295–H296"]}, "outcome": "One saddle was found on the path.", "values": [{"quantity": "barrier", "definition": "The energy of the saddle less that of the path's start.", "eV": {"r²SCAN+rVV10": 0.02, "HSE06-D3(BJ)": 0.02, "rev-vdW-DF2": 0.02, "RPBE": 0.02}, "agreement": "The slab's 3 methods with dispersion span 0.00 eV.", "zero_point_term_to_add_eV": {"r²SCAN+rVV10": -0.01}}, {"quantity": "saddle's energy from the gas", "definition": "The energy of the saddle less that of the reactants apart. It's negative where the saddle lies below the gas's level.", "eV": {"r²SCAN+rVV10": -0.55, "HSE06-D3(BJ)": -0.66, "rev-vdW-DF2": -0.72, "RPBE": -0.31}, "agreement": "The slab's 3 methods with dispersion agree on the sign, and span 0.17 eV, or 31% of r²SCAN+rVV10's value. RPBE, without dispersion, has the same sign as r²SCAN+rVV10.", "zero_point_term_to_add_eV": {"r²SCAN+rVV10": 0.07}}, {"quantity": "reverse barrier", "definition": "The energy of the saddle less that of the path's end.", "eV": {"r²SCAN+rVV10": 2.32, "HSE06-D3(BJ)": 2.25, "rev-vdW-DF2": 2.1, "RPBE": 2.13}, "agreement": "The slab's 3 methods with dispersion span 0.22 eV, or 9% of r²SCAN+rVV10's value.", "zero_point_term_to_add_eV": {"r²SCAN+rVV10": 0.0}}, {"quantity": "adsorption energy", "definition": "The energy of the path's start less that of the reactants apart. It's negative where the gas binds. In that state Si23–S295 formed already, though none of the step's bonds has parted. Only places near the reacting sites were searched.", "eV": {"r²SCAN+rVV10": -0.57, "HSE06-D3(BJ)": -0.67, "rev-vdW-DF2": -0.75, "RPBE": -0.33}, "agreement": "The slab's 3 methods with dispersion agree on the sign, and span 0.18 eV, or 32% of r²SCAN+rVV10's value. RPBE, without dispersion, has the same sign as r²SCAN+rVV10.", "zero_point_term_to_add_eV": {"r²SCAN+rVV10": 0.08}}, {"quantity": "reaction energy", "definition": "The energy of the path's end less that of the reactants apart. It's negative where the step releases energy. The product is the minimum in which this path ends, and may not be the lowest.", "eV": {"r²SCAN+rVV10": -2.87, "HSE06-D3(BJ)": -2.91, "rev-vdW-DF2": -2.82, "RPBE": -2.45}, "agreement": "The slab's 3 methods with dispersion agree on the sign, and span 0.09 eV, or 3% of r²SCAN+rVV10's value. RPBE, without dispersion, has the same sign as r²SCAN+rVV10.", "zero_point_term_to_add_eV": {"r²SCAN+rVV10": 0.07}}], "rate_constants": {"about": "log₁₀ of rates in s⁻¹ over one saddle at one site, by harmonic transition-state theory. Each takes its method's energies, and r²SCAN+rVV10's quantum vibrations of the atoms that the zero-point terms cover, with those under 50 cm⁻¹ raised to that. The spread is that of the methods with dispersion. It isn't the whole error, since tunnelling, other paths, anharmonic motion and the other atoms' entropy are left out. None is given where a barrier is too low for the theory, or from a molecule that the method binds by under 3kT. They haven't been checked against measurements, and aren't rates of growth or etching.", "tables": [{"of": "From the gas over the saddle. It's for a free site and an ideal gas at 1 Torr, and holds while adsorbed molecules mostly desorb again. None is given where they would mostly fill the site.", "rates": [{"celsius": 1000, "log10_per_second": {"r²SCAN+rVV10": 4.7, "HSE06-D3(BJ)": null, "rev-vdW-DF2": null, "RPBE": 3.8}}]}, {"of": "Backwards from the path's end over the saddle.", "rates": [{"celsius": 400, "log10_per_second": {"r²SCAN+rVV10": -4.1, "HSE06-D3(BJ)": -3.6, "rev-vdW-DF2": -2.4, "RPBE": -2.7}, "spread_in_decades": 1.7}, {"celsius": 600, "log10_per_second": {"r²SCAN+rVV10": -0.1, "HSE06-D3(BJ)": 0.3, "rev-vdW-DF2": 1.2, "RPBE": 1.0}, "spread_in_decades": 1.3}, {"celsius": 800, "log10_per_second": {"r²SCAN+rVV10": 2.4, "HSE06-D3(BJ)": 2.7, "rev-vdW-DF2": 3.5, "RPBE": 3.3}, "spread_in_decades": 1.1}, {"celsius": 1000, "log10_per_second": {"r²SCAN+rVV10": 4.2, "HSE06-D3(BJ)": 4.4, "rev-vdW-DF2": 5.0, "RPBE": 4.9}, "spread_in_decades": 0.8}]}]}, "notes": ["In the potential, 9 of the 13 paths that were found reached the product with no saddle."], "states": {"about": "All of these are r²SCAN+rVV10's, unless a key names another method. An atom's number is its place in the cell, and a bonded neighbour is any atom within about 1.3 times the sum of the covalent radii, which at a saddle can be a mere contact. Energies count from the surface before the step, with any arriving gas far away. An imaginary wavenumber is from DFT's curvature along a direction that the optimiser's model gave, so its size is a lower limit. Stiff vibrations are the harmonic ones above 1300 cm⁻¹, of the atoms around the reacting bonds alone. Bader's charges are left out where their basins were doubtful, and on a slab with covalent bonds between like atoms, where their signs can mislead. Löwdin's are on another scale, and are too positive by the electrons that their orbitals miss, as their mean shows. Atoms' moments are Hirshfeld's. A slab's gap and edges are those of the whole thin slab at its k-points, surface states and underside included, so they aren't the material's own. Those points omit Γ, so they can overstate even the slab's gap, and serve only to compare states. Where a molecule has no bound empty level, its LUMO is a state of its box. The dipole is the whole cell's, and is positive where its positive end is on top.", "in_order": [{"state": "the surface before the step", "is": "a minimum", "bonded_neighbours_Å": {"Si23": "Si55 2.37, Si54 2.38, Si27 2.50", "Si24": "Si55 2.37, Si56 2.38, Si28 2.50"}, "loewdin_charges_e": {"Si23": 0.04, "Si24": 0.04, "mean of all atoms": 0.04}, "moments_muB": {"cell": 0.0, "Si24": -0.59, "Si23": 0.59}, "gap_eV": {"r²SCAN+rVV10": 1.2, "HSE06-D3(BJ)": 1.56}, "band_edges_from_the_vacuum_eV": {"r²SCAN+rVV10": {"highest_filled": -5.09, "lowest_empty": -3.89}, "HSE06-D3(BJ)": {"highest_filled": -5.27, "lowest_empty": -3.71}}, "dipole_e_Å": 0.45}, {"state": "the arriving gas", "is": "a molecule of H₂S", "lengths_Å": {"S295–H296": 1.34}, "stiff_vibrations_per_cm": [2704, 2718], "bonded_neighbours_Å": {"S295": "H296 1.34, H297 1.34", "H296": "S295 1.34"}, "loewdin_charges_e": {"S295": -0.18, "H296": 0.17, "mean of all atoms": 0.05}, "homo_lumo_gap_eV": {"r²SCAN+rVV10": 6.17, "HSE06-D3(BJ)": 6.45}}, {"state": "the path's start", "is": "a minimum", "energy_eV": -0.57, "lengths_Å": {"S295–Si23": 2.39, "H296–Si24": 4.04, "S295–H296": 1.35}, "stiff_vibrations_per_cm": [2587, 2630], "bonded_neighbours_Å": {"Si23": "Si55 2.37, Si54 2.39, Si27 2.50, S295 2.39", "Si24": "Si55 2.42, Si56 2.45, Si28 2.59", "S295": "H296 1.35, H297 1.35, Si23 2.39", "H296": "S295 1.35"}, "loewdin_charges_e": {"Si23": 0.19, "Si24": -0.24, "S295": 0.19, "H296": 0.19, "mean of all atoms": 0.04}, "gap_eV": {"r²SCAN+rVV10": 0.93, "HSE06-D3(BJ)": 1.32}, "dipole_e_Å": 0.81}, {"state": "the saddle", "is": "a saddle", "energy_eV": -0.55, "lengths_Å": {"S295–Si23": 2.41, "H296–Si24": 3.45, "S295–H296": 1.35}, "angles_deg": {"H296–S295–Si23": 97, "S295–H296–Si24": 99}, "imaginary_wavenumber_per_cm": 184, "stiff_vibrations_per_cm": [2617, 2633], "bonded_neighbours_Å": {"Si23": "Si55 2.37, Si54 2.39, Si27 2.50, S295 2.41", "Si24": "Si55 2.42, Si56 2.45, Si28 2.59", "S295": "H296 1.35, H297 1.35, Si23 2.41", "H296": "S295 1.35"}, "loewdin_charges_e": {"Si23": 0.19, "Si24": -0.26, "S295": 0.18, "H296": 0.2, "mean of all atoms": 0.04}, "gap_eV": {"r²SCAN+rVV10": 0.96, "HSE06-D3(BJ)": 1.35}, "dipole_e_Å": 0.79}, {"state": "the path's end", "is": "a minimum", "energy_eV": -2.87, "lengths_Å": {"S295–Si23": 2.16, "H296–Si24": 1.49, "S295–H296": 3.82}, "stiff_vibrations_per_cm": [2165, 2654], "bonded_neighbours_Å": {"Si23": "S295 2.16, Si55 2.39, Si54 2.40, Si27 2.50", "Si24": "H296 1.49, Si55 2.38, Si56 2.40, Si28 2.50", "S295": "H297 1.35, Si23 2.16", "H296": "Si24 1.49"}, "loewdin_charges_e": {"Si23": 0.28, "Si24": 0.17, "S295": -0.22, "H296": -0.04, "mean of all atoms": 0.04}, "gap_eV": {"r²SCAN+rVV10": 1.42, "HSE06-D3(BJ)": 1.85}, "dipole_e_Å": 0.39}]}, "structures": {"about": "Positions in Å of the reacting groups and the atoms that hold them, with the vacuum along +z. The slab is periodic in its plane, so two bonded atoms may be printed a cell apart. The minima and saddles are r²SCAN+rVV10's.", "the path's start": "Si23 7.77 10.68 13.47; Si24 11.49 10.50 14.09; Si27 7.76 13.18 13.53; Si28 11.46 13.05 13.60; Si54 5.74 9.85 12.54; Si55 9.78 9.86 12.50; Si56 13.35 9.89 12.62; S295 8.02 9.95 15.73; H296 8.20 8.63 15.50; H297 6.70 9.78 15.99", "the saddle": "Si23 7.78 10.68 13.48; Si24 11.49 10.50 14.08; Si27 7.76 13.18 13.54; Si28 11.46 13.05 13.60; Si54 5.74 9.85 12.54; Si55 9.77 9.86 12.50; Si56 13.35 9.89 12.62; S295 8.01 9.91 15.76; H296 8.81 8.85 15.50; H297 6.88 9.17 15.81", "the path's end": "Si23 7.71 10.65 13.73; Si24 11.51 10.63 13.74; Si27 7.75 13.14 13.56; Si28 11.47 13.13 13.57; Si54 5.76 9.88 12.56; Si55 9.61 9.85 12.52; Si56 13.45 9.88 12.56; S295 7.74 10.16 15.83; H296 11.50 10.14 15.15; H297 7.75 8.82 15.67"}, "notes_on_the_results": {"doubts": ["Another proposed path, which might be lower, came to nothing in DFT. The path has a hump, at which no saddle was found.", "At the saddle none of the step's own bonds is clearly forming or breaking: each is either well beyond a bond's length or little changed by the unstable mode, in which H296 moves most. So it's either a very loose saddle or that of another motion on the way, such as a group's turning. Values that rest on it are this path's, and a better path may lie lower."]}, "run_times": ["relaxations with the learned potential PET-MAD and D3(BJ) (294 atoms): 71 s on 8 vCPUs (AMD EPYC).", "r²SCAN+rVV10 relaxation in our DFT code, with the learned potential PET-MAD choosing the steps, 8 runs (294 to 297 atoms): 147 to 3,275 s each on 16 vCPUs (AMD EPYC, Intel Xeon).", "a run of our DFT code that needed more memory, 15 runs (294 to 297 atoms): 147 to 973 s each on 16 vCPUs (AMD EPYC, Intel Xeon, Intel Xeon Platinum 8488C).", "r²SCAN+rVV10 single point in our DFT code, with a search for lower electronic states, 11 runs (294 to 297 atoms): 189 to 1,069 s each on 32 vCPUs (AMD EPYC, AMD EPYC 9755, Intel Xeon).", "search for the step's paths with the learned potential PET-MAD and D3(BJ) (297 atoms): 3,526 s on 16 vCPUs (Intel Xeon).", "r²SCAN+rVV10 relaxation of a molecule in our DFT code, with the learned potential PET-MAD choosing the steps (3 atoms): 16 s on 8 vCPUs (AMD EPYC).", "r²SCAN+rVV10 single point of a molecule in our DFT code, with a search for lower electronic states (3 atoms): 17 s on 8 vCPUs (AMD EPYC).", "r²SCAN+rVV10 search for saddles and their ends in our DFT code, with the learned potential PET-MAD choosing the steps (297 atoms): 33,926 s on 32 vCPUs (Intel Xeon).", "rev-vdW-DF2 single point of a molecule in our DFT code, with a search for lower electronic states (3 atoms): 11 s on 8 vCPUs (AMD EPYC).", "RPBE single point of a molecule in our DFT code, with a search for lower electronic states (3 atoms): 8 s on 8 vCPUs (AMD EPYC).", "HSE06-D3(BJ) single point of a molecule in our DFT code, with a search for lower electronic states (3 atoms): 14 s on 8 vCPUs (AMD EPYC).", "rev-vdW-DF2 single point in our DFT code, with a search for lower electronic states (294 atoms): 193 s on 32 vCPUs (AMD EPYC).", "RPBE single point in our DFT code, with a search for lower electronic states (294 atoms): 296 s on 16 vCPUs (AMD EPYC).", "HSE06-D3(BJ) single point in our DFT code, with a search for lower electronic states (294 atoms): 47 s on one H200.", "rev-vdW-DF2 single points on 3 structures in our DFT code, with a search for lower electronic states (297 atoms): 715 s on 32 vCPUs (Intel Xeon).", "RPBE single points on 3 structures in our DFT code, with a search for lower electronic states (297 atoms): 1,291 s on 16 vCPUs (Intel Xeon).", "HSE06-D3(BJ) single points on 3 structures in our DFT code, with a search for lower electronic states (297 atoms): 9,311 s on 32 vCPUs (Intel Xeon).", "r²SCAN+rVV10 force constants by finite differences in our DFT code, 4 runs (294 to 297 atoms): 1,962 to 5,271 s each on 16 vCPUs (AMD EPYC, Intel Xeon).", "r²SCAN+rVV10 force constants by finite differences in our DFT code (3 atoms): 31 s on 8 vCPUs (AMD EPYC)."]}